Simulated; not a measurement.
{"formula": "RbSbSeO6", "space_group": "P312", "property": "relaxed structure and formation energy", "method": {"name": "r²SCAN", "program": "dft", "known_error": "On oxides and halides in our tests, it missed measured formation enthalpies by 0.07 eV per atom and volumes by 1% on average. Its competing phases and elements may have used any of our builds. Put on one zero, their energies agreed within 0.13 meV per atom in nine of ten, but about one magnetic run in fifty ended in another state."}, "notes": ["A learned potential took the relaxation's first steps, and DFT finished it. No distortion of lower symmetry was looked for, except any that an order of spins or orbitals brings, so the crystal may be unstable against one.", "The values with spin–orbit coupling rest on a further run, with no atom moved. All the others leave it out.", "The hull is built from a list of measured and predicted phases of these elements, in the same method. Most of those were relaxed by a learned potential and then loosely by DFT, which in a few left the potential's cell as it was.", "The formation energy is relative to bcc Rb, rhombohedral Sb, trigonal Se and O₂ molecules.", "Our list of phases has no other structure of this formula, so none was compared.", "The gap in r²SCAN is typically 20 to 30% too narrow, by our tests."], "values": {"formation_energy_eV_per_atom": -1.234, "energy_above_hull_meV_per_atom": 64, "cohesive_energy_eV_per_atom": 3.77, "band_gap_eV": 3.2, "gap_is_direct": false, "least_direct_gap_eV": 3.32, "density_g_per_cm3": 4.47, "volume_Å3_per_atom": 15.79, "magnetic_order": "none", "formation_energy_with_spin_orbit_eV_per_atom": -1.228, "band_gap_with_spin_orbit_eV": 3.2, "least_direct_gap_with_spin_orbit_eV": 3.32, "dimensions_of_bonding": 3, "is_polar": false, "nearest_neighbours_Å": {"Se–O": 1.82, "Sb–O": 2.0, "Rb–O": 2.88}, "neighbours": {"Rb": "6 O at 2.88 Å", "Sb": "6 O at 2.00 Å [SbO₆ octahedron, angles 75 to 98°]", "Se": "6 O at 1.82 Å [SeO₆ octahedron, angles 84 to 98°]", "O": "1 Se at 1.82 Å, 1 Sb at 2.00 Å (Se–O–Sb 100°) and 1 Rb at 2.88 Å"}, "lowest_mixture_of_other_formulas": [{"formula": "Rb2Se2O7", "space_group": "C2/c", "share_of_atoms": 0.489, "formation_energy_eV_per_atom": -1.21, "structure_is_from": "the Materials Project"}, {"formula": "RbSb5O13", "space_group": "Cmcm", "share_of_atoms": 0.422, "formation_energy_eV_per_atom": -1.56, "structure_is_by_analogy": true}, {"formula": "SeO2", "space_group": "P4_2/mbc", "share_of_atoms": 0.067, "formation_energy_eV_per_atom": -0.705, "structure_is_from": "the Materials Project"}, {"formula": "O2", "space_group": "C2/m", "share_of_atoms": 0.022, "formation_energy_eV_per_atom": -0.028, "structure_is_from": "the Materials Project"}], "energy_above_that_mixture_meV_per_atom": 64}, "structure": {"cell": {"a": 5.065, "c": 6.396}, "sites": [["Rb", "1a", 0, 0, 0], ["Sb", "1d", "1/3", "2/3", 0.5], ["Se", "1f", "2/3", "1/3", 0.5], ["O", "6l", 0.3941, 0.0267, 0.3343]], "relaxed_in": "r²SCAN", "before_relaxation": {"source": "a calculated one from the Alexandria database", "space_group": "P312", "cell": {"a": 5.142, "c": 6.466}, "sites": [["Rb", "1a", 0, 0, 0], ["Sb", "1d", "1/3", "2/3", 0.5], ["Se", "1f", "2/3", "1/3", 0.5], ["O", "6l", 0.3956, 0.0259, 0.3324]]}}, "notes_on_the_results": {"notes": ["Through its 6 O, Sb shares edges with 3 Se. Through its 6 O, Se shares edges with 3 Sb. That count leaves out Rb.", "No moments survive from a start with parallel spins.", "The band gap is indirect, from a point near k = (0.65, −0.31, 0.45) to Γ. The least direct gap lies at Γ. Here k is in the reciprocal axes of the conventional cell."]}, "run_times": {"relaxation_and_ground_state": ["The learned potential PET-MAD, first guess at the structure, which DFT may not use (9 atoms): 7 s on 4 vCPUs (AMD EPYC).", "r²SCAN single point, 3 runs (9 atoms): from 5 s (48 k-points) to 13 s (294 k-points) on 4 vCPUs (Intel Xeon), summing to 31 s.", "r²SCAN relaxation (9 atoms, 81 k-points, 5 steps): 12 s on 4 vCPUs (Intel Xeon).", "r²SCAN single point with band energies, 3 runs (9 atoms, 81 k-points): from 9 s (bands at 15 k-points) to 15 s (bands at 67 k-points) on 4 vCPUs (Intel Xeon), summing to 34 s.", "r²SCAN+SOC single point with band energies (9 atoms, 48 k-points, bands at 10 k-points): 15 s on 4 vCPUs (Intel Xeon).", "Together these used 6.6 vCPU-minutes."]}}